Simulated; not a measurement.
{"material": "amorphous Al₄₄Nb₂₉Hf₂₇ oxide", "nominal_atomic_percent": {"Al": 15.04, "Hf": 9.23, "Nb": 9.91, "O": 65.81}, "how_its_cells_were_made": "The learned potential PET-MAD-S 1.6 cooled 6 melts of about 100 atoms (starting temperature 4100 to 4400 K) at 90 to 96 K/ps, with its pressure corrected to DFT's, to 45% of their starting temperature, and then to 300 K in a few ps. VASP, in r²SCAN+rVV10 without spin, then relaxed each glass's atoms and volume at 0 K. Springs kept the hot anions from pairing. So fast a quench leaves more disorder than a real glass has, and the composition may really crystallise or unmix.", "cell": "Number 1 of 6. One cell's values scatter about the glass's.", "atoms_in_the_cell": {"Al": 16, "Hf": 9, "Nb": 10, "O": 67}, "structure": {"method": "A learned potential's quench, last relaxed in r²SCAN+rVV10 by our DFT code.", "cubic_cell_side_angstrom": 10.754, "positions_angstrom": {"Al": [[10.23, 5.84, 5.87], [7.98, 6.96, 3.84], [10.0, 9.08, 10.7], [3.89, 2.07, 8.84], [3.48, 0.46, 0.48], [7.54, 4.7, 5.95], [10.12, 8.44, 6.57], [8.24, 3.55, 10.46], [1.73, 3.99, 6.25], [8.6, 0.62, 9.63], [8.96, 6.28, 1.42], [6.72, 2.35, 8.12], [6.08, 1.96, 0.24], [1.91, 4.5, 9.1], [5.17, 0.47, 2.93], [5.73, 9.24, 4.75]], "Hf": [[6.35, 6.27, 10.28], [4.51, 10.07, 8.06], [0.09, 2.07, 4.05], [10.58, 9.0, 3.24], [4.55, 5.24, 7.22], [6.89, 7.81, 7.25], [2.33, 7.07, 4.71], [2.34, 7.34, 9.47], [9.69, 6.01, 9.25]], "Nb": [[3.65, 5.89, 1.87], [10.08, 2.72, 7.42], [3.78, 2.82, 4.28], [6.36, 4.14, 2.73], [0.4, 1.73, 0.09], [2.69, 10.11, 3.89], [0.89, 4.41, 2.23], [1.23, 10.37, 8.62], [8.29, 0.59, 4.58], [6.37, 9.67, 10.71]], "O": [[0.93, 5.89, 9.83], [0.79, 2.55, 5.9], [5.14, 6.44, 8.77], [7.15, 3.9, 4.36], [8.47, 8.84, 6.92], [0.42, 1.53, 8.39], [0.38, 9.78, 7.13], [3.74, 6.4, 5.88], [10.29, 10.72, 9.77], [6.64, 3.24, 9.69], [2.72, 5.91, 8.17], [1.83, 0.43, 10.64], [8.42, 1.65, 8.1], [2.88, 0.71, 8.26], [10.24, 6.82, 7.44], [10.37, 9.76, 1.5], [1.68, 5.96, 2.96], [4.33, 1.9, 10.59], [0.52, 2.25, 1.87], [2.82, 8.98, 8.32], [10.26, 5.06, 1.25], [0.16, 7.75, 5.11], [6.05, 0.3, 1.38], [5.26, 1.32, 7.94], [7.77, 6.75, 8.79], [4.62, 9.58, 3.48], [2.1, 3.0, 3.64], [0.84, 4.07, 7.76], [6.37, 6.02, 6.45], [6.84, 0.78, 9.88], [1.17, 5.45, 5.5], [5.4, 5.28, 1.11], [6.88, 8.02, 4.56], [1.81, 8.64, 3.03], [9.37, 3.99, 9.07], [6.14, 9.06, 8.83], [3.52, 3.72, 8.62], [3.48, 3.7, 5.97], [0.78, 8.69, 9.71], [3.88, 7.03, 3.28], [4.42, 10.03, 10.26], [9.0, 1.39, 3.16], [8.09, 5.29, 0.08], [8.63, 6.1, 5.18], [9.36, 1.62, 5.74], [5.39, 9.19, 6.47], [9.3, 4.27, 6.48], [3.66, 1.02, 4.77], [5.29, 2.26, 3.09], [10.49, 3.98, 3.68], [9.3, 7.47, 2.76], [8.28, 9.69, 10.38], [9.53, 7.35, 0.07], [6.43, 7.93, 0.63], [6.46, 3.62, 6.95], [7.08, 3.02, 1.34], [2.78, 9.04, 5.37], [9.17, 2.0, 10.72], [9.17, 9.76, 4.5], [0.9, 0.15, 3.93], [4.57, 4.53, 3.42], [7.54, 5.76, 2.56], [1.24, 3.21, 10.24], [2.64, 4.34, 1.32], [3.35, 7.04, 0.4], [3.43, 0.47, 2.2], [6.43, 0.16, 4.38]]}}, "density": {"method": "The volume that VASP's r²SCAN+rVV10 gave after the learned potential's quench.", "known_error": "It was 4% from the measured density (root mean square) in 45 oxide glasses and dense films.", "g_per_cm3": 5.39}, "thermal_conductivity": {"method": "Calculated by the harmonic theory of Allen and Feldman, in r²SCAN+rVV10 without spin, by our plane-wave PAW DFT code. That relaxed the cell's atoms again at its volume, to 0.003 eV/Å, and found its force constants by perturbation theory, at 500 eV and Γ. They were interpolated to 4×4×4 wavevectors, with the long-ranged forces of the Born charges. A mode's diffusivity sums its couplings to the others by the heat flux, and we gave that sum's delta function a Gaussian's standard deviation of 1.3 meV, which is four spacings of the lower half of the modes. The modes have Bose–Einstein statistics, and the structure is frozen at every temperature. Anharmonicity, the long free paths of sound waves, any electrons' heat and a film's interfaces are left out.", "known_error": "It usually reads low, and it failed its check on films. For about 55 bulk oxide glasses at room temperature, it gave a median 0.8 of the measured value, and 0.65 to 1.1 for eight in ten. About a quarter of those were measured as diffusivities, which we multiplied by our own heat capacities. For 19 oxide and nitride films the median was 0.8 too, but that range was 0.5 to 1.6, and it predicted the changes between one laboratory's films no better than assuming none. In–Zn and In–Ga–Zn oxides read 0.45 to 0.75, and no oxide of Hf or Zr could be checked. Other temperatures are nearly unchecked, and the cold values can be much lower still, as Si₃N₄'s was at 100 K.", "at_300_k_w_per_m_k": 0.877, "along_x_y_and_z_at_300_k_w_per_m_k": [0.918, 0.892, 0.821], "by_temperature_w_per_m_k": {"100 K": 0.387, "150 K": 0.565, "200 K": 0.7, "250 K": 0.801, "300 K": 0.877, "400 K": 0.976, "500 K": 1.03, "600 K": 1.07}}, "dielectric_response": {"method": "Perturbation theory in r²SCAN+rVV10 by our DFT code, on a shifted 2×2×2 mesh, with the ions' part from the harmonic modes at Γ. One soft mode can dominate that part in a cell.", "known_error": "These weren't themselves checked against measurements. In 356 oxide cells both constants were a median 2% above those of a method in VASP, whose static constant erred by about 25% against measured oxides. That one was 1.6 to 1.8 times too high for five of nine films with much La or Zr, and only 0.4 to 0.6 of the four highest measured constants, those of Nb₂O₅, SrTa₂O₆, LaLuO₃ and a bismuth borate.", "electronic_dielectric_constant": 3.86, "static_dielectric_constant": 15.6, "mean_born_charges_e": {"Al": 3.07, "Hf": 4.92, "Nb": 5.41, "O": -2.2}}, "run_times": ["r²SCAN+rVV10 relaxation, perturbation theory with a field and Allen–Feldman sums in our DFT code (102 atoms): 502 s on 16 vCPUs (AMD EPYC)."]}